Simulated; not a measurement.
{"formula": "Na4Pu3WN8", "space_group": "C2/m", "property": "band gap", "method": {"name": "HSE06, without phonons or spin–orbit coupling", "program": "dft"}, "notes": ["HSE06 exaggerates a metal's splitting of the spins, and can make a half-metal of one that really has no such gap, or no moments.", "The calculation keeps the crystal's symmetry, so it could miss a gap that needs orbitals or charges to order, or atoms to pair.", "Spin–orbit coupling, which is left out, can open a gap in a partly filled 4d or 5d shell.", "The remaining notes are on the crystal's structure and ground state.", "A partly filled 5f shell has several states in r²SCAN, and a calculation can end in one that is up to 0.1 eV per atom above the lowest, with another gap and another ranking of the magnetic orders. In our tests, r²SCAN's volumes for metals with moments on plutonium ran from 6% too small to 10% too large. An order of the 5f electrons can distort a crystal far more here than it really does: in our tests it strained a cubic one by 3.5%.", "The ground state's moments on plutonium are the spins alone, without the orbital moments that spin–orbit coupling brings. The real moments on plutonium, and their order, may be quite different, and in many such metals they vanish.", "DFT can miss strong correlation in the 5f bands of plutonium, so the real states at the Fermi level may be quite different.", "r²SCAN can give a metal moments that are too large, or that the real one lacks, and can choose the wrong order."], "caution": "Some of these results are doubtful; see the notes after them.", "structure": {"cell": {"a": 11.541, "b": 6.755, "c": 6.867, "beta": 124.79}, "sites": [["Na", "2a", 0, 0, 0], ["Na", "2b", 0, 0.5, 0], ["Na", "4e", 0.25, 0.25, 0], ["Pu", "2c", 0, 0, 0.5], ["Pu", "4f", 0.25, 0.25, 0.5], ["W", "2d", 0, 0.5, 0.5], ["N", "4i", 0.2207, 0, 0.6929], ["N", "4i", 0.2806, 0, 0.31], ["N", "8j", 0.0139, 0.2726, 0.3098]], "relaxed_in": "r²SCAN", "starting_structure": "a calculated one from the Alexandria database"}, "values": {"band_gap_eV": 0.0, "gap_of_one_spin_eV": 2.84}, "ground_state": {"method": "r²SCAN", "program": "dft", "energy_above_hull_meV_per_atom": 53, "band_gap_eV": 0.0, "band_gap_with_spin_orbit_eV": 0.0, "magnetic_order": "ferromagnetic", "kind_of_order_is_decided_in_this_method": false}, "notes_on_the_results": {"notes": ["It is a half-metal in HSE06: the minority spin has a gap of 2.84 eV, with the Fermi level about 0.8 eV above the gap's lower edge.", "In r²SCAN it is a half-metal too.", "The remaining notes are on the crystal's structure and ground state.", "The crystal's relaxation began in space group R-3m with 16 atoms in the primitive cell, and didn't keep that symmetry.", "The magnetic order is undecided, since an order that lay near or below parallel spins in rougher runs has no final run on this structure.", "Spin–orbit coupling takes the ground state's density of states at the Fermi level from 0.13 to 0.15 per eV per atom."], "on_the_method": {"known_error": "In our tests HSE06 and r²SCAN disagreed on which magnets are half-metals, as on Co₂MnSi and Co₂FeSi, and we have no test of one spin's gap against measurement."}}, "run_times": {"this_property": ["HSE06 single point with band energies, 4 runs (16 atoms, 4×4×4 k-mesh, bands at 5 k-points, spin-polarised): 14 to 16 min each on 16 vCPUs (Intel Xeon), summing to 61 min.", "PBEsol+U single point, 3 runs (16 atoms, 16 k-points, spin-polarised): 23 s to 2.2 min each on 4 vCPUs (Intel Xeon), summing to 3.0 min.", "PBEsol+U search for the lowest filling of the orbitals (16 atoms, 16 k-points, spin-polarised, light settings): 4.2 min on 4 vCPUs (Intel Xeon).", "Together these used 17 vCPU-hours."]}}